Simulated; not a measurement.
{"formula": "AcIO5", "space_group": "C2/c", "property": "effective masses", "method": {"name": "r²SCAN without spin–orbit coupling or phonons, as the bare bands' conductivity masses, averaged over each edge's carriers at 300 K", "program": "The DFT code and BoltzTraP2 26.3.1"}, "notes": ["A carrier's mass is the harmonic mean over directions.", "The distance to the next band is the least at one k-point, among the states within 0.1 eV of the edge.", "Coordinates of k are in the reciprocal axes of the conventional cell.", "The remaining notes are on the crystal's structure and ground state.", "The gap in r²SCAN is typically 20 to 30% too narrow, by our tests."], "caution": "Some of these results are doubtful; see the notes after them.", "structure": {"cell": {"a": 9.34, "b": 6.847, "c": 7.834, "beta": 114.96}, "sites": [["Ac", "4e", 0, 0.4607, 0.25], ["I", "4a", 0, 0, 0], ["O", "4e", 0, 0.0704, 0.25], ["O", "8f", 0.0087, 0.2701, 0.9713], ["O", "8f", 0.214, 0.012, 0.6094]], "relaxed_in": "r²SCAN", "starting_structure": "a calculated one from the Alexandria database"}, "values": {"electron_mass_mₑ": 0.57, "electron_masses_by_direction_mₑ": {"normal to the bc plane": 0.39, "along b": 0.64, "along c": 0.87}, "electron_density_of_states_mass_mₑ": 0.58, "effective_density_of_conduction_states_at_300_K_per_cm3": 1.1e+19, "conduction_bottom_at": "zone-boundary point k = (1, 0, 0)", "distance_to_the_next_conduction_band_eV": 1.76, "hole_mass_mₑ": 4.8, "hole_masses_by_direction_mₑ": {"at 4° from the normal to the bc plane": 3.1, "along b": 4.8, "at 4° from c": 12}, "hole_density_of_states_mass_mₑ": 4.9, "effective_density_of_valence_states_at_300_K_per_cm3": 2.7e+20, "valence_top_at": "Γ", "distance_to_the_next_valence_band_eV": 0.0}, "ground_state": {"method": "r²SCAN", "program": "dft", "energy_above_hull_meV_per_atom": 48, "magnetic_order": "none"}, "notes_on_the_results": {"on_the_method": {"known_error": "We have no test on bands as narrow as its holes', whose masses depend strongly on the functional, and whose real carriers often hop as small polarons, while in our tests the electrons' masses of 12 semiconductors were 8% off HSE06's."}}, "run_times": {"this_property": ["r²SCAN single point with band energies, 5 runs (14 atoms, 45 k-points): from 15 s (bands at 285 k-points) to 40 s (bands at 320 k-points) on 16 vCPUs, summing to 2.0 min.", "r²SCAN single point with band energies (14 atoms, 45 k-points, bands at 14 k-points): 14 s on 4 vCPUs (Intel Xeon).", "BoltzTraP2, band interpolation and Boltzmann transport (14 atoms, 4 bands, 592 irreducible k-points): 25 s on 4 vCPUs (AMD EPYC).", "Together these used 35 vCPU-minutes."]}}